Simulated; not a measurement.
{"formula": "CeB6", "space_group": "Pm-3m", "property": "formation and cohesive energy", "units": {"formation energy": "eV per atom", "cohesive energy": "eV per atom"}, "notes": ["The measured volume is a single paper's, mostly at room temperature, and other papers' can differ from it by 1 or 2%.", "These energies are for 0 K, without zero-point motion, and without spin–orbit coupling unless their method names it.", "The starting structure is a measured one from the Crystallography Open Database, with 7 atoms in the primitive cell.", "Each ground state has the lowest of a few collinear magnetic orders, which needn't be the real crystal's.", "A method without structure_from relaxed the crystal itself. Its time sums all of its runs on this crystal, with any search of magnetic orders. A method with structure_from starts from that ground state, whose runs its time leaves out, and so does one with relaxed_again_from, which then relaxes the crystal by its own method. Runs on elements and free atoms, which many crystals share, are mostly left out too. Machines differ, so like runs' times can differ severalfold. K-points are counted before symmetry."], "calculated": {"the local density approximation": [{"method": "LDA", "program": "our DFT code", "notes": ["Its PAW files were made for PBE, and in tests two programs' LDA formation energies typically differed by 0.01 eV per atom, and by 0.02 in oxides."], "values": {"formation energy": -0.495}, "volume_above_measured_percent": -5.9, "magnetic_order": "ferromagnetic", "vCPU_hours": 0.22, "longest_run": "Our DFT code, LDA relaxation (7 atoms, 9×9×9 k-mesh, spin-polarised, 5 steps): 31 s on 4 vCPUs (Intel Xeon)"}], "GGAs": [{"method": "AM05", "program": "VASP 6.6.1", "values": {"formation energy": -0.495}, "volume_above_measured_percent": -3.8, "magnetic_order": "ferromagnetic, undecided"}, {"method": "BLYP", "program": "our DFT code", "values": {"formation energy": -0.535}, "volume_above_measured_percent": 1.0, "magnetic_order": "antiferromagnetic", "vCPU_hours": 0.25, "longest_run": "Our DFT code, BLYP relaxation (7 atoms, 9×9×9 k-mesh, spin-polarised, 6 steps): 41 s on 4 vCPUs (Intel Xeon)"}, {"method": "PBE", "program": "our DFT code", "values": {"formation energy": -0.516}, "volume_above_measured_percent": -1.7, "magnetic_order": "antiferromagnetic", "vCPU_hours": 0.31, "longest_run": "Our DFT code, PBE relaxation (7 atoms, 9×9×9 k-mesh, spin-polarised, 5 steps): 33 s on 4 vCPUs (Intel Xeon)"}, {"method": "PBEsol", "program": "our DFT code", "values": {"formation energy": -0.497}, "volume_above_measured_percent": -3.7, "magnetic_order": "ferromagnetic, undecided", "vCPU_hours": 0.33, "longest_run": "Our DFT code, PBEsol relaxation (7 atoms, 9×9×9 k-mesh, spin-polarised, 4 steps): 29 s on 4 vCPUs (Intel Xeon)"}, {"method": "revPBE", "program": "our DFT code", "values": {"formation energy": -0.518}, "volume_above_measured_percent": -0.1, "magnetic_order": "antiferromagnetic", "vCPU_hours": 0.24, "longest_run": "Our DFT code, revPBE relaxation (7 atoms, 9×9×9 k-mesh, spin-polarised, 5 steps): 31 s on 4 vCPUs (Intel Xeon)"}, {"method": "RPBE", "program": "our DFT code", "values": {"formation energy": -0.52}, "volume_above_measured_percent": 0.4, "magnetic_order": "antiferromagnetic", "vCPU_hours": 0.27, "longest_run": "Our DFT code, RPBE relaxation (7 atoms, 9×9×9 k-mesh, spin-polarised, 5 steps): 39 s on 4 vCPUs (Intel Xeon)"}], "GGAs with dispersion forces": [{"method": "BEEF-vdW", "program": "VASP 6.6.1", "values": {"formation energy": -0.538}, "volume_above_measured_percent": -0.6, "magnetic_order": "antiferromagnetic"}, {"method": "optB86b-vdW", "program": "VASP 6.6.1", "values": {"formation energy": -0.517}, "volume_above_measured_percent": -2.1, "magnetic_order": "ferromagnetic, undecided"}, {"method": "optB88-vdW", "program": "VASP 6.6.1", "values": {"formation energy": -0.533}, "volume_above_measured_percent": -1.3, "magnetic_order": "antiferromagnetic"}, {"method": "PBE+D3", "program": "our DFT code", "values": {"formation energy": -0.518}, "volume_above_measured_percent": -4.0, "magnetic_order": "antiferromagnetic, undecided", "vCPU_hours": 0.29, "longest_run": "Our DFT code, PBE+D3 relaxation (7 atoms, 9×9×9 k-mesh, spin-polarised, 4 steps): 31 s on 4 vCPUs (Intel Xeon)"}, {"method": "rev-vdW-DF2", "program": "VASP 6.6.1", "values": {"formation energy": -0.517}, "volume_above_measured_percent": -2.4, "magnetic_order": "ferromagnetic, undecided"}, {"method": "revPBE+D3", "program": "our DFT code", "values": {"formation energy": -0.519}, "volume_above_measured_percent": -4.6, "magnetic_order": "antiferromagnetic, undecided", "vCPU_hours": 0.27, "longest_run": "Our DFT code, revPBE+D3 relaxation (7 atoms, 9×9×9 k-mesh, spin-polarised, 4 steps): 31 s on 4 vCPUs (Intel Xeon)"}, {"method": "vdW-DF-cx", "program": "VASP 6.6.1", "values": {"formation energy": -0.507}, "volume_above_measured_percent": -2.3, "magnetic_order": "ferromagnetic, undecided"}, {"method": "vdW-DF2", "program": "VASP 6.6.1", "values": {"formation energy": -0.542}, "volume_above_measured_percent": 1.9, "magnetic_order": "antiferromagnetic, undecided"}, {"method": "vdW-DF3-opt2", "program": "VASP 6.6.1", "values": {"formation energy": -0.516}, "volume_above_measured_percent": -2.8, "magnetic_order": "ferromagnetic, undecided"}], "meta-GGAs": [{"method": "LAK", "program": "VASP 6.6.1", "values": {"formation energy": -0.571}, "volume_above_measured_percent": 0.9, "magnetic_order": "antiferromagnetic, undecided"}, {"method": "MS2", "program": "VASP 6.6.1", "notes": ["In our tests on magnetic metals, MS2's runs in VASP on one structure settled in states up to 0.17 eV per atom apart."], "values": {"formation energy": -0.527}, "volume_above_measured_percent": -1.9, "magnetic_order": "antiferromagnetic, undecided"}, {"method": "revTPSS", "program": "VASP 6.6.1", "notes": ["In our tests this functional took one or more elements, which it isn't run on, to energies that seem too low by over 0.1 eV per atom. A compound could do the same."], "values": {"formation energy": -0.534}, "volume_above_measured_percent": -3.1, "magnetic_order": "antiferromagnetic"}, {"method": "r²SCAN", "program": "our DFT code", "values": {"formation energy": -0.585, "cohesive energy": 6.46}, "volume_above_measured_percent": -1.0, "magnetic_order": "antiferromagnetic, undecided", "vCPU_hours": 0.81, "longest_run": "Our DFT code, r²SCAN single point (14 atoms, 250 k-points, spin-polarised, light settings): 70 s on 4 vCPUs (Intel Xeon)"}, {"method": "r²SCAN", "program": "VASP 6.6.1", "values": {"formation energy": -0.59, "cohesive energy": 6.44}, "volume_above_measured_percent": -1.0, "magnetic_order": "antiferromagnetic, undecided"}, {"method": "r²SCAN+D3", "program": "our DFT code", "values": {"formation energy": -0.583}, "volume_above_measured_percent": -2.1, "magnetic_order": "antiferromagnetic, undecided", "vCPU_hours": 1.1, "longest_run": "Our DFT code, r²SCAN+D3 relaxation (14 atoms, 648 k-points, spin-polarised, 6 steps): 70 s on 16 vCPUs (Intel Xeon)"}, {"method": "r²SCAN+rVV10", "program": "our DFT code", "values": {"formation energy": -0.58, "cohesive energy": 6.6}, "volume_above_measured_percent": -1.5, "magnetic_order": "antiferromagnetic", "vCPU_hours": 1.2, "longest_run": "Our DFT code, r²SCAN+rVV10 single point (14 atoms, 250 k-points, spin-polarised, light settings): 75 s on 4 vCPUs (Intel Xeon)"}, {"method": "SCAN", "program": "VASP 6.6.1", "values": {"formation energy": -0.557}, "volume_above_measured_percent": -1.6, "magnetic_order": "antiferromagnetic"}], "hybrid functionals": [{"method": "B3LYP", "program": "our DFT code", "notes": ["Elemental Ce has several states of the f electrons in B3LYP, and we haven't checked that the lowest is found. So a formation energy is less sure than usual."], "values": {"formation energy": -0.582}, "volume_above_measured_percent": 0.6, "magnetic_order": "antiferromagnetic, undecided", "vCPU_hours": 9.1, "longest_run": "Our DFT code, B3LYP relaxation (14 atoms, 128 k-points, spin-polarised, 5 steps): 13 min on 16 vCPUs (Intel Xeon)", "notes_on_the_results": {"notes": ["Its formation energy is from double hcp Ce (space group P6_3/mmc, ferromagnetic in the lowest state that our search found in B3LYP; B3LYP puts this form 18 meV per atom lower than fcc Ce) and α-rhombohedral B (space group R-3m)."]}}, {"method": "HSE06", "program": "our DFT code", "notes": ["Elemental Ce has several states of the f electrons in HSE06, and we haven't checked that the lowest is found. So a formation energy is less sure than usual."], "values": {"formation energy": -0.589}, "volume_above_measured_percent": -1.1, "magnetic_order": "antiferromagnetic, undecided", "vCPU_hours": 5.3, "longest_run": "Our DFT code, HSE06 relaxation (14 atoms, 128 k-points, spin-polarised, 5 steps): 5.8 min on 16 vCPUs (Intel Xeon)", "notes_on_the_results": {"notes": ["Its formation energy is from distorted fcc Ce (space group I4/mmm, ferromagnetic in the lowest state that our search found in HSE06) and α-rhombohedral B (space group R-3m)."]}}, {"method": "HSE06+D3", "program": "our DFT code", "notes": ["Elemental Ce has several states of the f electrons in HSE06+D3, and we haven't checked that the lowest is found. So a formation energy is less sure than usual."], "values": {"formation energy": -0.618}, "volume_above_measured_percent": -3.8, "magnetic_order": "antiferromagnetic, undecided", "vCPU_hours": 6.0, "longest_run": "Our DFT code, HSE06+D3 relaxation (14 atoms, 128 k-points, spin-polarised, 5 steps): 4.6 min on 16 vCPUs (AMD EPYC)", "notes_on_the_results": {"notes": ["Its formation energy is from distorted fcc Ce (space group I4/mmm, ferromagnetic in the lowest state that our search found in HSE06+D3) and α-rhombohedral B (space group R-3m)."]}}, {"method": "HSEsol", "program": "our DFT code", "notes": ["Elemental Ce has several states of the f electrons in HSEsol, and we haven't checked that the lowest is found. So a formation energy is less sure than usual."], "values": {"formation energy": -0.585}, "volume_above_measured_percent": -2.4, "magnetic_order": "antiferromagnetic, undecided", "vCPU_hours": 4.7, "longest_run": "Our DFT code, HSEsol relaxation (14 atoms, 128 k-points, spin-polarised, 5 steps): 5.2 min on 16 vCPUs (AMD EPYC)", "notes_on_the_results": {"notes": ["Its formation energy is from fcc Ce (space group Fm-3m, ferromagnetic in the lowest state that our search found in HSEsol) and α-rhombohedral B (space group R-3m)."]}}, {"method": "PBE0", "program": "our DFT code", "notes": ["Elemental Ce has several states of the f electrons in PBE0, and we haven't checked that the lowest is found. So a formation energy is less sure than usual."], "values": {"formation energy": -0.587}, "volume_above_measured_percent": -1.2, "magnetic_order": "ferromagnetic, undecided", "vCPU_hours": 4.9, "longest_run": "Our DFT code, PBE0 relaxation (14 atoms, 128 k-points, spin-polarised, 5 steps): 4.3 min on 16 vCPUs (AMD EPYC)", "notes_on_the_results": {"notes": ["Its formation energy is from double hcp Ce (space group P6_3/mmc, ferromagnetic in the lowest state that our search found in PBE0; PBE0 puts this form 16 meV per atom lower than fcc Ce) and α-rhombohedral B (space group R-3m)."]}}, {"method": "r²SCAN0", "program": "our DFT code", "notes": ["Elemental Ce has several states of the f electrons in r²SCAN0, and we haven't checked that the lowest is found. So a formation energy is less sure than usual."], "values": {"formation energy": -0.635}, "volume_above_measured_percent": -1.1, "magnetic_order": "ferromagnetic, undecided", "vCPU_hours": 8.0, "longest_run": "Our DFT code, r²SCAN0 relaxation (14 atoms, 128 k-points, spin-polarised, 5 steps): 11 min on 16 vCPUs (AMD EPYC)", "notes_on_the_results": {"notes": ["Its formation energy is from distorted fcc Ce (space group I4/mmm, ferromagnetic in the lowest state that our search found in r²SCAN0) and α-rhombohedral B (space group R-3m)."]}}, {"method": "r²SCANh", "program": "our DFT code", "notes": ["Elemental Ce has several states of the f electrons in r²SCANh, and we haven't checked that the lowest is found. So a formation energy is less sure than usual."], "values": {"formation energy": -0.629}, "volume_above_measured_percent": -0.6, "magnetic_order": "ferromagnetic, undecided", "vCPU_hours": 3.7, "longest_run": "Our DFT code, r²SCANh relaxation (14 atoms, 128 k-points, spin-polarised, 4 steps): 3.7 min on 16 vCPUs (AMD EPYC)", "notes_on_the_results": {"notes": ["Its formation energy is from double hcp Ce (space group P6_3/mmc, ferrimagnetic in the lowest state that our search found in r²SCANh; r²SCANh puts this form 228 meV per atom lower than fcc Ce) and α-rhombohedral B (space group R-3m)."]}}]}, "without_a_value": [{"methods": ["r²SCAN+D4 in our DFT code"], "why": "It gave no result. The electrons settled in another state when the bands were calculated."}, {"methods": ["OFR2 in VASP"], "why": "Our set-up doesn't run it."}]}